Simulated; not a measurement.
{"formula": "Ti5Re4Rh", "space_group": "P4/mmm", "property": "optical response and colour of a metal", "method": {"name": "r²SCAN", "program": "dft", "known_error": "In our tests on 21 metals, its reflectance near 633 nm missed the measured one by 4 percentage points in the median, but by 19 to 28 in copper, TiN and AuAl₂, and in an earlier test by 38 in VN."}, "notes": ["The spectrum is that of independent particles, without local fields or spin–orbit coupling. The free electrons' damping isn't calculated, but taken as 0.1 eV. The transitions between bands are smeared by 0.1 eV, and their lifetimes, which would smooth peaks and dips, are left out.", "A reflectance is a flat surface's at normal incidence, and the colour is that of its mirror reflection in daylight. They and ε are means over polarisations. The film is free-standing and has that mean ε, and the sunlight is AM1.5G. The sphere is far smaller than the wavelength, and a value for a range is a mean over photon energy. The dip is the lowest clear local minimum from 390 to 750 nm, and its place is only rough.", "The lowest plasmon is taken as the first energy at which ε₁ rises through zero with an ε₂ under 2, or under 5 if that zero is sharp. The strongest peak of energy loss can lie far higher. Over 8 eV ε₁ often grazes zero, so the plasmon can be many eV wide, and another zero could have counted. Its energy hasn't been tested against measurement."], "values": {"unscreened_plasma_energy_of_free_electrons_eV": 5.24, "least_unscreened_plasma_energy_over_polarisations_eV": 3.93, "polarisation_of_plasmon_and_onset": "across c", "lowest_plasmon_eV": 12.82, "interband_onset_eV": null, "reflectance_percent": {"450 nm": 50, "550 nm": 52, "633 nm": 53, "650 nm": 53}, "permittivity_at_633_nm": {"ε1": 3.7, "ε2": 22}, "dip_in_reflectance": {"wavelength_nm": 400, "reflectance_percent": 47}, "interband_ε2": {"0.5 eV": 105, "0.75 eV": 44, "1 eV": 52, "1.25 eV": 27, "1.5 eV": 22, "2 eV": 22, "3 eV": 18, "5 eV": 15}, "colour_CIELAB": {"L*": 77, "a*": 1, "b*": 2, "C*": 2}, "sunlight_absorbed_by_an_opaque_piece_percent": 39, "daylight_through_a_10_nm_film_percent": 21, "width_of_hyperbolic_range_eV": 0.0, "absorption_of_a_small_sphere_in_water_um2_per_um3": {"400 to 700 nm": 11, "700 to 1350 nm": 5.1}, "mean_interband_ε2_from_800_to_2500_nm": 43}, "structure": {"cell": {"a": 3.099, "c": 15.533}, "sites": [["Ti", "1a", 0, 0, 0], ["Ti", "2g", 0, 0, 0.2006], ["Ti", "2g", 0, 0, 0.3973], ["Re", "2h", 0.5, 0.5, 0.0998], ["Re", "2h", 0.5, 0.5, 0.3015], ["Rh", "1d", 0.5, 0.5, 0.5]], "relaxed_in": "r²SCAN", "starting_structure": "a calculated one from the Open Quantum Materials Database"}, "ground_state": {"method": "r²SCAN", "program": "dft", "energy_above_hull_meV_per_atom": 28, "magnetic_order": "none"}, "notes_on_the_results": {"notes": ["The free electrons' plasma energy is 5.24 eV (5.8 across c and 3.9 along c). The plasmon is given for light polarised across c, where the crystal conducts best. That polarisation's ε₁ first rises through zero at 1.69 eV, but with an ε₂ of 20 that is too damped to count as a plasmon. The lowest zero that is sharp, or has little loss, is the plasmon at 12.82 eV.", "Up to 8 eV, the mean ε₂ of the transitions between bands has a local peak of 27 at 4.0 eV. For light polarised across c, the ε₂ of the transitions between bands is already over 1 at 0.3 eV, the lowest energy that is looked at, so no onset is given. A clear window, in which it stays under 1 just above the plasmon, is looked for only where the plasmon lies under 5 eV.", "The absorption of a small sphere of it in water has no strong, clear peak between 0.5 and 5 eV, but rises to 30 μm² per μm³ by 5 eV. The sphere's plasmon needs ε₁ near −3.5 and a small ε₂.", "From 1.69 eV to 1.75 eV, ε₁ is negative for one polarisation and positive for another. But to count as hyperbolic it has to be larger in size than ε₂ in both, and no such range is 0.05 eV wide. Within that stretch it comes nearest at 1.71 eV, where ε is 0.57 + 20i across c and −0.62 + 22i along c."]}, "run_times": {"this_property": ["r²SCAN single point with independent-particle optics (10 atoms, 392 k-points, 166 bands, k·p interpolation between the k-points): 3.7 min on 4 vCPUs (Intel Xeon)."]}}